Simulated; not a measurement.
{"formula": "C12H18Cl4N4Zn", "space_group": "P-1", "property": "band gap", "method": {"name": "HSE06, without phonons or spin–orbit coupling, but for the values that name the coupling", "program": "dft", "known_error": ""}, "notes": ["Coordinates of k are in the reciprocal axes of the conventional cell."], "structure": {"cell": {"a": 7.335, "b": 7.912, "c": 15.226, "alpha": 79.97, "beta": 80.13, "gamma": 89.25}, "sites": [["N", "2i", 0.1155, 0.3006, 0.003], ["N", "2i", 0.166, 0.7429, 0.9002], ["N", "2i", 0.3199, 0.6587, 0.354], ["N", "2i", 0.3186, 0.4142, 0.4628], ["H", "2i", 0.0544, 0.9136, 0.1729], ["H", "2i", 0.0549, 0.6304, 0.648], ["H", "2i", 0.1112, 0.6966, 0.8522], ["H", "2i", 0.1337, 0.7933, 0.492], ["H", "2i", 0.1613, 0.3526, 0.0527], ["H", "2i", 0.1402, 0.3234, 0.6825], ["H", "2i", 0.2755, 0.1927, 0.8028], ["H", "2i", 0.2654, 0.8876, 0.0314], ["H", "2i", 0.2918, 0.8031, 0.8824], ["H", "2i", 0.2696, 0.7774, 0.3356], ["H", "2i", 0.277, 0.0702, 0.5134], ["H", "2i", 0.2953, 0.0723, 0.6277], ["H", "2i", 0.3719, 0.5899, 0.3056], ["H", "2i", 0.394, 0.3575, 0.4123], ["H", "2i", 0.4252, 0.4989, 0.8964], ["H", "2i", 0.4737, 0.3334, 0.9836], ["H", "2i", 0.4878, 0.1337, 0.5402], ["H", "2i", 0.5228, 0.3056, 0.8691], ["Zn", "2i", 0.313, 0.2049, 0.242], ["C", "2i", 0.0054, 0.8523, 0.1226], ["C", "2i", 0.0615, 0.7604, 0.9789], ["C", "2i", 0.1248, 0.8381, 0.0444], ["C", "2i", 0.1294, 0.5687, 0.5948], ["C", "2i", 0.178, 0.2085, 0.8626], ["C", "2i", 0.1734, 0.661, 0.5087], ["C", "2i", 0.1782, 0.396, 0.6149], ["C", "2i", 0.2375, 0.2863, 0.9266], ["C", "2i", 0.2703, 0.5801, 0.4399], ["C", "2i", 0.2749, 0.3192, 0.5475], ["C", "2i", 0.3372, 0.1386, 0.5584], ["C", "2i", 0.4257, 0.3599, 0.9186], ["Cl", "2i", 0.1173, 0.0389, 0.3521], ["Cl", "2i", 0.1561, 0.4379, 0.1853], ["Cl", "2i", 0.4311, 0.0585, 0.1315], ["Cl", "2i", 0.4406, 0.6971, 0.7075]], "relaxed_in": "r²SCAN+rVV10", "starting_structure": "a measured one from the Crystallography Open Database"}, "values": {"band_gap_eV": 3.99, "gap_type": "indirect", "valence_top_at": "zone-boundary point k = (0, 0.5, 0)", "conduction_bottom_at": "zone-boundary point k = (0.5, 0, 0)", "least_direct_gap_eV": 4.08, "least_direct_gap_at": "zone-boundary point k = (0.5, 0, 0.5)", "band_gap_with_spin_orbit_eV": 3.99}, "ground_state": {"method": "r²SCAN+rVV10", "program": "dft", "energy_above_hull_meV_per_atom": 135, "band_gap_eV": 3.2, "magnetic_order": "none"}, "notes_on_the_results": {"notes": ["Spin–orbit coupling doesn't change the gap in r²SCAN on this structure, and so is taken not to change HSE06's.", "The remaining notes are on the crystal's structure and ground state.", "Its volume ends 7% smaller than in the measured structure from which it began. The calculation leaves out thermal and zero-point expansion."]}, "run_times": {"this_property": ["HSE06 single point with band energies (78 atoms, 9 k-points, bands at 7 k-points): 44 s on 32 vCPUs (Intel Xeon).", "r²SCAN single point, 2 runs (78 atoms): 18 s (50 k-points) and 21 s (12 k-points) on 16 vCPUs.", "r²SCAN single point with band energies, 2 runs (78 atoms, 12 k-points): 17 s (bands at 51 k-points) and 86 s (bands at 61 k-points) on 16 vCPUs.", "r²SCAN+SOC single point with band energies (78 atoms, 12 k-points, with a search for the band edges over many further k-points): 48 s on 16 vCPUs (Intel Xeon).", "Together these used 74 vCPU-minutes.", "Of these, the runs added for a study of the band edges with spin–orbit coupling (methods run: r²SCAN, r²SCAN+SOC) used 51 vCPU-minutes.", "A calculation may also rest on runs that weren't added for it."]}}